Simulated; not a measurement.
{"formula": "La5Cu4AuAl15", "space_group": "I4mm", "property": "surface energy and work function", "of": {"face": "(1 0 1)", "terminations": ["La, with Al at 0.21 Å, Cu at 0.31 Å, Al at 0.51 Å, Al at 0.64 Å, La at 0.85 Å, Al at 1.07 Å, Cu at 1.16 Å, Al at 1.36 Å, Al at 1.49 Å, La at 1.71 Å, Al at 1.92 Å and Au at 2.03 Å beneath it as cut", "Al, with Al at 0.13 Å, Cu at 0.33 Å, Al at 0.42 Å, La at 0.64 Å, Al at 0.85 Å, Al at 0.98 Å, Cu at 1.18 Å, Al at 1.28 Å, La at 1.49 Å, Al at 1.70 Å, Al at 1.83 Å and Au at 2.04 Å beneath it as cut"]}, "method": {"name": "r²SCAN on a slab", "program": "dft", "known_error": "In our r²SCAN tests, work functions were 0.2 eV too low on average and up to 0.7 (37 faces of 16 crystals), and five elements' mean surface energies within 21% of measurement; compounds' are untested."}, "notes": ["The surface stress is rough: in our test on one face of a metal, it went from 0.8 to 1.9 N/m with the mesh and the thickness.", "The cut breaks 19.0 La–Al (3.20 to 3.59 Å), 13.0 Al–Al (2.71 to 3.05 Å), 6.9 La–Cu (3.37 Å), 3.5 Cu–Al (2.47 Å), 1.7 La–Au (3.39 Å) and 0.9 Au–Al (2.56 Å) bonds per nm², for the two new faces together.", "The slab's two sides differ, so its energy and stress are their means, and any pair of numbers is in the order of the terminations.", "The slab is bare and stoichiometric. A learned potential (PET-OMat) chose its cut and starting positions, from which r²SCAN relaxed it, with its middle held. A reconstruction may have been missed, and no other thickness was tried.", "The values leave out spin–orbit coupling."], "values": {"mean_surface_energy_J_per_m2": 1.39, "work_function_eV": [3.56, 4.07], "mean_tensile_surface_stress_averaged_over_directions_N_per_m": 1.5, "outer_atoms_move_out_from_slab_middle_A": [{"La": -0.12}, {"Al": -0.13}]}, "structure": {"cell": {"a": 4.307, "c": 53.507}, "sites": [["La", "2a", 0, 0, 0], ["La", "2a", 0, 0, 0.1988], ["La", "2a", 0, 0, 0.3971], ["La", "2a", 0, 0, 0.5996], ["La", "2a", 0, 0, 0.798], ["Cu", "2a", 0, 0, 0.0726], ["Cu", "2a", 0, 0, 0.2709], ["Cu", "2a", 0, 0, 0.6718], ["Cu", "2a", 0, 0, 0.87], ["Au", "2a", 0, 0, 0.472], ["Al", "2a", 0, 0, 0.118], ["Al", "2a", 0, 0, 0.3162], ["Al", "2a", 0, 0, 0.5191], ["Al", "2a", 0, 0, 0.7172], ["Al", "2a", 0, 0, 0.9154], ["Al", "4b", 0, 0.5, 0.0498], ["Al", "4b", 0, 0.5, 0.1491], ["Al", "4b", 0, 0.5, 0.2482], ["Al", "4b", 0, 0.5, 0.3473], ["Al", "4b", 0, 0.5, 0.4463]], "relaxed_in": "r²SCAN", "starting_structure": "a calculated one from the Materials Project", "slab": {"atoms": 75, "thickness_A": 12.9, "surface_cell": {"a": 4.31, "b": 26.93, "gamma": 94.6}}}, "ground_state": {"method": "r²SCAN", "program": "dft", "energy_above_hull_meV_per_atom": 2, "magnetic_order": "none"}, "notes_on_the_results": {"notes": ["Another cut of this face gives 1.39 J/m², as the mean of its two sides."]}, "run_times": {"this_property": ["The learned potential PET-OMat, first guess at the structure, which DFT may not use (25 atoms): 9 s on 4 vCPUs (AMD EPYC).", "The learned potential PET-OMat, screening and relaxations of candidate slabs, 4 runs: from 40 s (at most 112 atoms, 1 face) to 2.7 min (at most 112 atoms, 12 faces) on 16 vCPUs (Intel Xeon), summing to 5.2 min.", "r²SCAN relaxation in a fixed cell, 5 runs (cell with vacuum): from 25 s (25 atoms, 81 k-points, 4 steps) to 8.9 min (100 atoms, 12 k-points, 6 steps) on 16 vCPUs (Intel Xeon), summing to 22 min.", "r²SCAN single point, 8 runs: from 29 s (25 atoms, 169 k-points, cell with vacuum) to 8.4 min (75 atoms, 39 k-points, cell with vacuum) on 16 vCPUs (Intel Xeon), summing to 33 min.", "Together these used 16 vCPU-hours.", "These runs were for 5 cuts of its faces together."]}}